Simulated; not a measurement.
{"formula": "Mg14CdZnO16", "space_group": "P4/mmm", "property": "lattice thermal conductivity", "of": {"temperature_K": 600}, "method": {"name": "the phonons' Boltzmann equation with three-phonon, four-phonon and isotope scattering, and wave-like tunnelling between branches, on forces from r²SCAN", "program": "The DFT code, phono3py 4.13 and FourPhonon 1.3, with our own scripts for the force constants", "known_error": "In our test of r²SCAN near 300 K on 44 crystals that are bonded in three dimensions, it lay typically 13% above single crystals' measured values and 50% above polycrystals', and one in ten was off by a factor of 2."}, "notes": ["Mg and Cd are ordered here on sites with like surroundings, over which a real sample may mix them at random. The conductivity is the ordered model's. Scattering by disorder is left out, so the disordered alloy's may be several times lower, above all where it mixes unlike masses.", "The conductivity is a mean over directions, for the perfect lattice as it is at 0 K, whether or not that survives to this temperature.", "The force constants were fitted to the forces in 46 randomly displaced supercells, with Born charges found by perturbation theory with r²SCAN.", "The strongest bonds set the cubic forces' share, which says little of a loosely held atom.", "The carriers' medians are weighted by the heat that each mode carries, and that of the free path needn't be the product of the other two. These medians follow whichever modes still carry the heat, so more scattering can raise them.", "Branches are counted from the lowest at each wavevector.", "The phonons' mesh has 225 wavevectors, and a listed mode's share of the heat is that of all its equivalent wavevectors together. The modes nearest Γ also stand for the longer waves that the mesh misses, so their shares, and those of the lowest frequencies, depend on the mesh.", "Tunnelling between branches is in the conductivity, and is left out of the shares of the heat and of the medians.", "The grains' walls are taken to scatter every phonon. The values by axis within one grain have the bulk crystal's tunnelling.", "This cell is nearly made up of copies of a smaller one, whose branches it folds together, so tunnelling's share isn't settled. In our test, on structures that a learned potential relaxed and with its forces, practically pure MgO, Si and AlN in cells of 16 to 64 atoms got 11 to 25% less conductivity than in their own cells, and up to 22% of it counted as tunnelling, against under 1%.", "An element's sites are numbered in the order in which the structure lists them.", "Wavevectors q are in the reciprocal axes of the conventional cell.", "The remaining notes are on the crystal's structure and ground state.", "The gap in r²SCAN is typically 20 to 30% too narrow, by our tests."], "structure": {"cell": {"a": 8.503, "c": 4.259}, "sites": [["Mg", "2e", 0, 0.5, 0.5], ["Mg", "4k", 0.2526, 0.2526, 0.5], ["Mg", "4l", 0.2554, 0, 0], ["Mg", "4n", 0.2507, 0.5, 0], ["Cd", "1b", 0, 0, 0.5], ["Zn", "1d", 0.5, 0.5, 0.5], ["O", "1a", 0, 0, 0], ["O", "1c", 0.5, 0.5, 0], ["O", "2f", 0, 0.5, 0], ["O", "4j", 0.2499, 0.2499, 0], ["O", "4m", 0.265, 0, 0.5], ["O", "4o", 0.2495, 0.5, 0.5]], "relaxed_in": "r²SCAN", "starting_structure": "a calculated one from the Materials Project"}, "values": {"conductivity_W_per_m_K": 7.8, "conductivity_by_axis_W_per_m_K": {"a": 7.8, "b": 7.8, "c": 7.9}, "isotopically_pure_conductivity_W_per_m_K": 7.9, "conductivity_in_100_nm_grains_W_per_m_K": 5.0, "conductivity_by_axis_within_one_100_nm_grain_W_per_m_K": {"a": 4.7, "b": 4.7, "c": 5.4}, "frequency_below_which_heat_is_carried_in_100_nm_grains_cm-1": {"50%": 119, "90%": 360}, "percent_of_heat_by_the_lowest_three_branches_in_100_nm_grains": 53, "lattice_thermal_diffusivity_mm2_per_s": 2.0, "isochoric_heat_capacity_MJ_per_m3_K": 4.0, "heat_carriers": {"median_free_path_nm": 60, "median_speed_km_per_s": 5.3, "median_lifetime_ps": 14, "percent_of_heat_capacity_that_carries_half_the_heat": 0.14}, "frequency_below_which_heat_is_carried_cm-1": {"50%": 65, "90%": 285}, "percent_of_heat_by_frequency_cm-1": {"0 to 50": 36, "50 to 100": 30, "100 to 150": 10, "150 to 200": 3, "200 to 250": 8, "250 to 300": 5, "300 to 350": 3, "350 to 400": 2, "over 400": 4}, "percent_of_heat_by_branch": {"1": 25, "2": 38, "3": 10, "4": 1, "5": 1, "6": 1, "7 to 96": 23}, "modes_that_carry_the_most_heat": [{"branch": 1, "at": "q = (1/5, 0, 0)", "equivalent_wavevectors": 4, "frequency_cm-1": 44, "speed_km_per_s": 5.5, "lifetime_ps": 70, "percent_of_heat": 14.0}, {"branch": 2, "at": "q = (1/5, 0, 0)", "equivalent_wavevectors": 4, "frequency_cm-1": 45, "speed_km_per_s": 5.5, "lifetime_ps": 58, "percent_of_heat": 11.8}, {"branch": 2, "at": "q = (1/5, 0, 1/9)", "equivalent_wavevectors": 8, "frequency_cm-1": 66, "speed_km_per_s": 5.3, "lifetime_ps": 22, "percent_of_heat": 7.7}, {"branch": 2, "at": "q = (1/5, 1/5, 0)", "equivalent_wavevectors": 4, "frequency_cm-1": 62, "speed_km_per_s": 5.3, "lifetime_ps": 34, "percent_of_heat": 5.5}, {"branch": 1, "at": "q = (0, 0, 1/9)", "equivalent_wavevectors": 2, "frequency_cm-1": 49, "speed_km_per_s": 5.4, "lifetime_ps": 48, "percent_of_heat": 5.3}, {"branch": 2, "at": "q = (0, 0, 1/9)", "equivalent_wavevectors": 2, "frequency_cm-1": 49, "speed_km_per_s": 5.4, "lifetime_ps": 48, "percent_of_heat": 5.3}, {"branch": 3, "at": "q = (1/5, 0, 1/9)", "equivalent_wavevectors": 8, "frequency_cm-1": 101, "speed_km_per_s": 7.8, "lifetime_ps": 3.9, "percent_of_heat": 2.9}, {"branch": 3, "at": "q = (1/5, 0, 0)", "equivalent_wavevectors": 4, "frequency_cm-1": 65, "speed_km_per_s": 8.1, "lifetime_ps": 3.9, "percent_of_heat": 1.7}], "heat_capacity_weighted_anharmonic_linewidth_percent_of_frequency": 3.3, "cubic_forces_at_classical_thermal_displacements_percent_of_harmonic": 17, "four_phonon_percent_of_heat_carrying_phonons_scattering": 9, "tunnelling_percent_of_conductivity": null}, "ground_state": {"method": "r²SCAN", "program": "dft", "energy_above_hull_meV_per_atom": 37, "magnetic_order": "none"}, "notes_on_the_results": {"notes": ["The conductivity would be 10% higher without four-phonon scattering, and unchanged in the relaxation-time approximation.", "Our own correction for the longest sound waves, which phono3py's mesh samples poorly, gives 18% of the conductivity.", "Tunnelling isn't calculated again for the mean values without four-phonon scattering, with one isotope of each element and in grains, but is held at 1.5 W/(m K).", "By the fitted force constants, the lowest optical mode at Γ is 123 cm⁻¹, moving the atoms mostly along c, with 62% of its kinetic energy on Cd, 20% on Zn and 11% on O; and the lowest mode of the waves that double the cell, at X, is 95 cm⁻¹, moving the atoms mostly along c, with 60% of its kinetic energy on Cd, 22% on Mg (12% on Mg3) and 18% on O.", "A separate calculation of its harmonic spectrum, by frozen waves, found no imaginary mode at its own wavevectors."]}, "run_times": {"this_property": ["Drawing of randomly displaced supercells: 3 s on 4 vCPUs (AMD EPYC).", "r²SCAN single point, 50 runs: from 8 s (160 atoms, 1 k-point) to 70 s (160 atoms, 2×2×2 k-mesh) on 16 vCPUs (AMD EPYC), summing to 17 min.", "r²SCAN DFPT permittivity and Born charges with their ground state (32 atoms, 32 k-points, further k-points of its own for the field's response): 24 s on 16 vCPUs (AMD EPYC).", "phono3py and FourPhonon, phonon Boltzmann transport with three-phonon scattering and randomly sampled four-phonon processes, after a fit of force constants to given forces (32 atoms, 225 three-phonon q-points): 4.4 min on 16 vCPUs (Intel Xeon).", "Together these used 5.8 vCPU-hours."]}}